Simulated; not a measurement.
{"formula": "La2MgPd4Al3", "space_group": "P-4m2", "property": "optical response and colour of a metal", "method": {"name": "r²SCAN", "program": "dft", "known_error": "In our tests on 21 metals, its reflectance near 633 nm missed the measured one by 4 percentage points in the median, but by 19 to 28 in copper, TiN and AuAl₂, and in an earlier test by 38 in VN."}, "notes": ["The spectrum is that of independent particles, without local fields or spin–orbit coupling. The free electrons' damping isn't calculated, but taken as 0.1 eV. The transitions between bands are smeared by 0.1 eV, and their lifetimes, which would smooth peaks and dips, are left out.", "A reflectance is a flat surface's at normal incidence, and the colour is that of its mirror reflection in daylight. They and ε are means over polarisations. The film is free-standing and has that mean ε, and the sunlight is AM1.5G. The sphere is far smaller than the wavelength, and a value for a range is a mean over photon energy. The dip is the lowest clear local minimum from 390 to 750 nm, and its place is only rough.", "r²SCAN misplaces the f levels of La, so the transitions from or to them are unreliable.", "The lowest plasmon is taken as the first energy at which ε₁ rises through zero with an ε₂ under 2, or under 5 if that zero is sharp. The strongest peak of energy loss can lie far higher. Over 8 eV ε₁ often grazes zero, so the plasmon can be many eV wide, and another zero could have counted. Its energy hasn't been tested against measurement."], "values": {"unscreened_plasma_energy_of_free_electrons_eV": 4.27, "least_unscreened_plasma_energy_over_polarisations_eV": 3.09, "polarisation_of_plasmon_and_onset": "across c", "lowest_plasmon_eV": 11.97, "interband_onset_eV": null, "reflectance_percent": {"450 nm": 44, "550 nm": 59, "633 nm": 65, "650 nm": 65}, "permittivity_at_633_nm": {"ε1": -8.8, "ε2": 12}, "dip_in_reflectance": {"wavelength_nm": 400, "reflectance_percent": 32}, "interband_ε2": {"0.5 eV": 100, "0.75 eV": 52, "1 eV": 30, "1.25 eV": 22, "1.5 eV": 16, "2 eV": 11, "3 eV": 5.4, "5 eV": 5.5}, "plasmonic_quality_−ε1/ε2_at_633_nm": 0.74, "colour_CIELAB": {"L*": 82, "a*": -2, "b*": 14, "C*": 14}, "sunlight_absorbed_by_an_opaque_piece_percent": 33, "daylight_through_a_10_nm_film_percent": 39, "width_of_hyperbolic_range_eV": 0.0, "absorption_of_a_small_sphere_in_water_um2_per_um3": {"400 to 700 nm": 31, "700 to 1350 nm": 5.0}, "mean_interband_ε2_from_800_to_2500_nm": 39}, "structure": {"cell": {"a": 4.411, "c": 10.371}, "sites": [["La", "2g", 0, 0.5, 0.258], ["Mg", "1a", 0, 0, 0], ["Pd", "1c", 0.5, 0.5, 0.5], ["Pd", "1d", 0, 0, 0.5], ["Pd", "2g", 0, 0.5, 0.8616], ["Al", "1b", 0.5, 0.5, 0], ["Al", "2g", 0, 0.5, 0.6169]], "relaxed_in": "r²SCAN", "starting_structure": "a calculated one from the Alexandria database"}, "ground_state": {"method": "r²SCAN", "program": "dft", "energy_above_hull_meV_per_atom": 22, "magnetic_order": "none"}, "notes_on_the_results": {"notes": ["The free electrons' plasma energy is 4.27 eV (4.7 across c and 3.1 along c). The plasmon is given for light polarised across c, where the crystal conducts best. That polarisation's ε₁ first rises through zero at 3.12 eV, but with an ε₂ of 5.9 that is too damped to count as a plasmon. The lowest zero that is sharp, or has little loss, is the plasmon at 11.97 eV.", "Up to 8 eV, the mean ε₂ of the transitions between bands has a local peak of 8.7 at 3.5 eV. For light polarised across c, the ε₂ of the transitions between bands is already over 1 at 0.3 eV, the lowest energy that is looked at, so no onset is given. A clear window, in which it stays under 1 just above the plasmon, is looked for only where the plasmon lies under 5 eV.", "At 633 nm, depending on the polarisation, it reflects 62% across c and 71% along c, a contrast of 9 points.", "Between 0.5 and 5 eV, a small sphere of it in water absorbs with its most prominent peak at 2.68 eV, where its cross-section for each volume is 47 μm² per μm³ and ε is −3.7 + 6.1i for the polarisation that absorbs most. By 5 eV that cross-section has risen further, to 73. The sphere's plasmon needs ε₁ near −3.5 and a small ε₂.", "From 3.30 eV to 3.59 eV, ε₁ is negative for one polarisation and positive for another, and that is the widest of several such stretches. But to count as hyperbolic it has to be larger in size than ε₂ in both, and no such range is 0.05 eV wide. Within that stretch it comes nearest at 3.47 eV, where ε is −0.67 + 7.4i across c and 1.1 + 11i along c."]}, "run_times": {"this_property": ["r²SCAN single point with independent-particle optics (10 atoms, 294 k-points, 147-point k-mesh for the optics, 164 bands, k·p interpolation between the k-points): 1.8 min on 4 vCPUs (AMD EPYC)."]}}